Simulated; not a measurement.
{"formula": "BaVO2(SeO3)F", "space_group": "Pbca", "property": "elastic stiffness", "method": {"name": "r²SCAN, from the stresses under strains of about 1% with the atoms relaxed, at 0 K", "program": "dft", "known_error": "In our tests of r²SCAN on semiconductors and insulators without moments, the bulk modulus was typically 6% from the measured one (167 crystals), and the shear modulus 4%, mostly too high (57)."}, "notes": ["The constants are the independent ones, in Voigt's notation, with x along a and y in the plane of a and b.", "The first three moduli are a polycrystal's, as Hill's means of Reuss's and Voigt's bounds, and they give the sound speeds and the Debye temperature. The hydrostatic bulk modulus is a single crystal's, in the limit of zero pressure. The minimum conductivity is Cahill's estimate of what vibrations alone would carry in the same solid fully disordered, at high temperature, and isn't the crystal's.", "An elastically stable crystal can still have unstable vibrations.", "The remaining notes are on the crystal's structure and ground state.", "In our tests on thirteen oxides of pentavalent V, the gap in r²SCAN was from 13% narrower than the measured one to 30% wider, and more often wider."], "values": {"bulk_modulus_GPa": 43.5, "shear_modulus_GPa": 24.0, "young_modulus_GPa": 60.9, "poisson_ratio": 0.27, "elastically_stable": true, "elastic_constants_GPa": {"C11": 81.6, "C12": 24.9, "C13": 28.2, "C22": 79.3, "C23": 34.0, "C33": 59.3, "C44": 27.1, "C55": 27.8, "C66": 23.7}, "density_g_per_cm3": 4.36, "hydrostatic_bulk_modulus_GPa": 43.3, "bulk_modulus_bounds_GPa": [43.3, 43.8], "shear_modulus_bounds_GPa": [23.5, 24.6], "universal_anisotropy_index": 0.25, "bulk_over_shear_modulus": 1.81, "young_moduli_along_x_y_z_GPa": [66.9, 58.7, 40.6], "linear_compressibilities_along_x_y_z_per_TPa": [6.91, 6.13, 10.1], "longitudinal_sound_speed_km_per_s": 4.17, "transverse_sound_speed_km_per_s": 2.35, "mean_sound_speed_km_per_s": 2.61, "debye_temperature_K": 312, "minimum_lattice_thermal_conductivity_W_per_m_K": 0.79}, "structure": {"cell": {"a": 8.394, "b": 13.133, "c": 10.134}, "sites": [["Ba", "8c", 0.1344, 0.187, 0.2324], ["V", "8c", 0.074, 0.5961, 0.9482], ["Se", "8c", 0.1748, 0.5805, 0.544], ["O", "8c", 0.0385, 0.0152, 0.3764], ["O", "8c", 0.129, 0.6026, 0.3878], ["O", "8c", 0.1451, 0.1467, 0.559], ["O", "8c", 0.1484, 0.6694, 0.8339], ["O", "8c", 0.2365, 0.046, 0.042], ["F", "8c", 0.0938, 0.7028, 0.0914]], "relaxed_in": "r²SCAN", "starting_structure": "a measured one from the Crystallography Open Database"}, "ground_state": {"method": "r²SCAN", "program": "dft", "energy_above_hull_meV_per_atom": 0, "magnetic_order": "none"}, "run_times": {"this_property": ["r²SCAN relaxation in a fixed cell for the elastic constants, 6 runs (72 atoms, 24 k-points): from 78 s to 2.2 min (both of those: 7 steps) on 16 vCPUs, summing to 9.8 min.", "r²SCAN relaxation in a fixed cell for the elastic constants (72 atoms, 24 k-points, 4 steps): 5 s on one H100 GPU.", "Together these used 2.6 vCPU-hours and 5 s of an H100."]}}